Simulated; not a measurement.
{"material": "amorphous Ge₁₃Sb₆Te₈₁", "family": "selector and phase-change alloys", "design": {"base": "Te", "second": "Sb", "second_percent": 6, "third": "Ge", "third_percent": 13, "fourth": null, "fourth_percent": 0}, "nominal_atomic_percent": {"Ge": 13.0, "Sb": 6.0, "Te": 81.0}, "method": "One cell of this glass, which learned potentials quenched from the melt and DFT then relaxed. One cell's values scatter about the glass's. The melts were cooled under a load, which was chosen to bring six trial glasses near their measured densities. So fast a quench leaves more disorder than a real glass has, and the composition may really crystallise or unmix. VASP then calculated the cells in r²SCAN+rVV10 at one k-point, without spin. A cell counts as relaxed if no force is over 0.15 eV/Å. A learned potential proposes how the ions follow a strain or a field, and directions in which it slides are pinned. That can leave one cell's modulus a fifth too high. The moduli are Voigt's averages, an upper bound. Neighbours are counted within 0.4 Å of the sum of their covalent radii but not across four-membered rings, and their means are over the atoms. The mean bond length averages each kind of bond's median. The formation energy is from the elements' crystals and molecules, whose runs had their own cutoff and k-meshes, with no correction. The electrons' responses are plain r²SCAN's. The spectrum is of independent electrons on a finer mesh, with the empty bands raised by HSE06's shift. Tauc's line is fitted where α is 100,000 to 400,000 per cm. The index is at 1550 nm, from that spectrum alone. The index leaves out the defects' absorption, below the Tauc gap or under 0.25 eV in r²SCAN. A nearly gapless cell's index can be a fifth from the others'.", "check_against_measurements": {"summary": "Against measurements on chalcogenide films and glasses, this method's mean error, and its root-mean-square error in a change, were: density 3% low and 4% (32 cases, and 1 with no value); Young's modulus 14% low and 20% (32 cases); index 7% high and 11% (18 cases); dielectric constant κ 4% high and 24% (8 cases, and 2 with no value); Tauc gap 22% low and 29% (27 cases). Over amorphous materials of all sorts, they were 1% high and 2% for 50 bond lengths, and 1% high and 13% for 53 coordination numbers. Between like materials the Tauc gap did no better than predicting no change. There were too few cases to judge dielectric constant κ. No formation energy or thermal conductivity was compared.", "properties": {"density": {"bar": "met", "least_change_taken_as_resolved": "10%"}, "Young's modulus": {"bar": "missed, with an error in a change of 20%, against a bar of 13% and 44% for predicting no change", "least_change_taken_as_resolved": "22%"}, "refractive index": {"bar": "missed, with an error in a change of 11%, against a bar of 3.5% and 22% for predicting no change", "least_change_taken_as_resolved": "13%"}, "mean bond length": {"bar": "missed, with an error in a change of 2.7% among films, against a bar of 2% and 22% for predicting no change", "least_change_taken_as_resolved": "4%"}, "mean coordination number": {"bar": "missed, with an error in a change of 13% (15% among films), against a bar of 10% and 69% for predicting no change", "least_change_taken_as_resolved": "17%"}}, "failed": {"Tauc gap, between like materials": "an error in a change of 29%, against a bar of 9% and 24% for predicting no change"}}, "atoms_in_the_cell": {"Ge": 13, "Sb": 6, "Te": 81}, "density_g_per_cm3": 5.653, "youngs_modulus_gpa": 19.905, "mean_coordination": 2.36, "mean_bond_length_angstrom": 2.761, "formation_energy_ev_per_atom": 0.085, "refractive_index": 4.833, "tauc_gap_ev": 0.549, "bulk_modulus_gpa": 16.325, "shear_modulus_gpa": 7.675, "electronic_dielectric_constant": 19.352, "hse06_gap_between_levels_at_gamma_ev": 0.57, "failures": [], "structure_from_the_learned_potential": {"cubic_cell_side_angstrom": 15.057, "positions_angstrom": {"Ge": [[1.644, 7.013, 13.023], [9.898, 9.384, 14.805], [8.547, 4.529, 6.678], [5.76, 3.517, 8.558], [10.344, 1.219, 4.347], [7.287, 6.669, 10.225], [12.263, 14.425, 10.163], [3.101, 0.68, 1.483], [3.797, 5.989, 12.659], [9.382, 8.017, 7.654], [12.387, 2.586, 7.444], [2.713, 13.038, 14.134], [3.259, 8.009, 0.954]], "Sb": [[13.751, 9.211, 13.239], [9.527, 11.357, 11.921], [6.699, 11.794, 4.494], [2.887, 4.023, 0.837], [1.603, 9.365, 5.664], [0.188, 12.371, 8.102]], "Te": [[7.187, 14.017, 2.818], [9.723, 5.683, 8.87], [0.058, 13.432, 15.029], [3.282, 13.456, 2.747], [1.013, 2.119, 1.953], [9.505, 2.111, 1.932], [13.06, 12.773, 6.341], [8.101, 6.703, 12.843], [12.993, 4.418, 9.186], [3.493, 0.475, 13.975], [14.827, 14.525, 9.821], [5.726, 13.902, 6.669], [7.387, 9.314, 13.467], [5.69, 9.464, 7.303], [11.064, 8.82, 12.314], [11.94, 8.569, 7.635], [4.628, 7.725, 10.819], [3.76, 11.921, 7.3], [14.712, 4.03, 12.403], [14.256, 11.903, 12.459], [10.878, 3.642, 5.536], [6.16, 3.537, 11.144], [8.171, 14.394, 14.404], [7.921, 13.131, 8.141], [3.211, 3.608, 11.902], [5.147, 6.271, 14.838], [7.991, 8.145, 5.447], [0.929, 8.734, 2.991], [12.321, 4.03, 1.85], [2.679, 12.465, 11.502], [7.786, 10.336, 2.193], [2.108, 9.338, 13.986], [13.099, 10.113, 5.533], [13.024, 8.928, 0.911], [0.462, 6.806, 10.687], [2.067, 14.251, 6.67], [5.785, 5.811, 7.326], [11.14, 12.12, 9.628], [4.506, 10.15, 1.987], [8.777, 14.365, 11.711], [3.236, 5.79, 3.079], [9.008, 2.9, 10.83], [14.5, 5.219, 3.042], [7.515, 0.761, 4.926], [14.525, 0.683, 13.453], [7.865, 2.188, 7.829], [1.405, 9.314, 9.888], [7.846, 4.017, 3.145], [12.198, 14.599, 1.562], [13.059, 1.328, 3.527], [10.402, 10.585, 3.131], [6.814, 1.849, 14.159], [5.921, 14.952, 10.7], [9.169, 11.782, 5.968], [4.471, 2.187, 4.88], [5.435, 12.256, 11.328], [10.717, 13.341, 3.72], [11.993, 4.912, 12.51], [8.059, 9.275, 9.507], [3.111, 0.198, 10.032], [13.867, 10.409, 9.995], [5.064, 11.835, 14.93], [0.56, 6.894, 6.684], [3.549, 2.231, 8.029], [10.179, 7.296, 3.791], [9.159, 3.221, 13.626], [0.623, 3.522, 8.696], [5.06, 2.307, 2.148], [0.947, 13.566, 4.188], [0.335, 5.506, 14.732], [2.497, 4.193, 5.21], [13.3, 6.555, 5.232], [11.573, 6.073, 14.976], [14.727, 2.136, 6.377], [3.444, 6.247, 8.788], [14.439, 10.967, 2.379], [8.318, 6.442, 1.951], [11.014, 0.514, 8.152], [11.904, 0.406, 12.568], [4.198, 8.44, 5.092], [10.457, 12.031, 14.498]]}}, "structure_relaxed_by_dft": {"cubic_cell_side_angstrom": 15.223, "positions_angstrom": {"Ge": [[1.756, 6.983, 13.22], [9.59, 9.591, 14.969], [8.795, 4.665, 6.788], [5.83, 3.639, 8.618], [10.473, 1.379, 4.28], [7.319, 6.643, 10.138], [12.405, 14.53, 10.329], [3.053, 0.593, 1.528], [3.875, 5.865, 12.72], [9.588, 8.084, 7.761], [12.559, 2.437, 7.611], [2.688, 13.245, 14.178], [3.108, 8.24, 1.115]], "Sb": [[13.667, 9.161, 13.373], [9.357, 11.881, 12.071], [6.811, 12.066, 4.499], [2.888, 3.968, 0.951], [1.831, 9.393, 5.504], [0.199, 12.5, 8.29]], "Te": [[7.415, 14.344, 2.924], [9.895, 5.754, 9.072], [0.137, 13.54, 15.154], [3.171, 13.479, 2.727], [1.037, 2.159, 2.152], [9.545, 2.184, 1.928], [13.259, 12.832, 6.518], [7.85, 6.826, 13.324], [13.251, 4.128, 9.449], [3.46, 0.514, 14.163], [14.965, 14.669, 9.997], [5.762, 14.029, 6.8], [7.184, 9.521, 13.605], [5.781, 9.51, 7.269], [10.899, 8.922, 12.541], [12.175, 8.665, 7.666], [4.653, 7.73, 10.984], [3.842, 11.956, 7.2], [14.473, 4.065, 12.718], [14.296, 11.88, 12.649], [11.132, 3.647, 5.707], [6.114, 3.351, 11.229], [8.282, 14.905, 14.637], [7.96, 13.246, 8.266], [3.205, 3.578, 11.783], [5.582, 5.894, 14.711], [8.244, 8.308, 5.526], [0.884, 8.649, 2.891], [12.414, 4.199, 1.803], [2.725, 12.637, 11.569], [7.944, 10.504, 2.298], [2.162, 9.386, 14.088], [13.353, 10.209, 5.624], [13.107, 8.937, 0.956], [0.606, 6.828, 10.842], [2.073, 14.335, 6.767], [5.985, 6.078, 7.463], [11.188, 12.232, 9.881], [4.534, 10.339, 2.037], [8.88, 14.756, 11.928], [3.395, 5.815, 3.079], [9.155, 3.053, 10.846], [14.641, 5.165, 3.1], [7.799, 0.846, 5.094], [14.63, 0.696, 13.716], [8.001, 2.328, 7.893], [1.317, 9.355, 10.017], [7.897, 3.91, 3.391], [12.275, 14.825, 1.491], [13.168, 1.258, 3.504], [10.577, 10.881, 3.14], [7.074, 2.222, 14.347], [5.946, 15.129, 10.811], [9.276, 12.067, 6.02], [4.426, 2.036, 4.922], [5.459, 12.354, 11.191], [10.958, 13.573, 3.76], [12.297, 5.949, 12.623], [8.078, 9.258, 9.563], [3.2, 0.2, 9.987], [13.956, 10.459, 10.183], [4.924, 12.104, 15.121], [0.799, 6.85, 6.515], [3.652, 2.23, 7.988], [10.383, 7.32, 3.89], [9.358, 3.644, 13.582], [0.719, 3.358, 8.751], [5.049, 2.217, 2.163], [0.933, 13.575, 4.315], [0.32, 5.521, 14.871], [2.739, 4.306, 5.362], [13.541, 6.615, 5.291], [11.447, 6.268, 0.093], [14.884, 1.989, 6.486], [3.518, 6.363, 8.86], [14.821, 10.988, 2.111], [8.459, 6.339, 2.19], [11.142, 0.384, 8.287], [12.042, 0.303, 12.75], [4.41, 8.504, 4.911], [10.404, 12.185, 14.632]]}}, "run_times": ["melt and quench on a learned NEP in LAMMPS, and an anneal on PET-MAD-S 1.6, 6 runs (100 atoms): 604 to 1,083 s each on 4 vCPUs (AMD EPYC, Intel Xeon).", "r²SCAN+rVV10 relaxation in VASP, 6 runs (100 atoms): 1,095 to 2,800 s each on 16 vCPUs (AMD EPYC, Intel Xeon).", "r²SCAN response to a field in VASP (100 atoms): 2,198 s on 16 vCPUs (Intel Xeon).", "r²SCAN+rVV10 force constants in VASP (100 atoms): 685 s on 16 vCPUs (Intel Xeon).", "r²SCAN+rVV10 elastic constants in VASP, 6 runs (100 atoms): 974 to 2,271 s each on 16 vCPUs (AMD EPYC, Intel Xeon).", "HSE06 levels in VASP, 4 runs (100 atoms): 152 to 308 s each on 16 vCPUs (AMD EPYC, Intel Xeon).", "r²SCAN optical spectrum in VASP, 4 runs (100 atoms): 491 to 1,031 s each on 16 vCPUs (AMD EPYC, Intel Xeon).", "r²SCAN response to a field in VASP, with no result, 3 runs: 108 to 139 s each on 16 vCPUs (AMD EPYC)."]}